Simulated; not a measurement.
{"material": "TiN(001) on SiC(10−10) (4H structure)", "family": "metal films on covalent crystals", "design": {"metal": "TiN(001)", "substrate": "4H-SiC(10-10)"}, "interface": "TiN(001) on SiC(10−10) (4H structure)", "metal_structure": "rock salt", "model": "A clean film on a clean face, at 0 K. It is strained to a common cell with at least six of its atoms to a layer, and never to a smaller one or a multiple of that, even where the two lattices match, so it usually meets the face at many different sites. The work of adhesion is the work to part them, or twice the metal's surface energy if that is less. The contact angle follows from it by the Young–Dupré equation.", "method": "r²SCAN+rVV10 with PAW at 450 eV, in the DFT code. The learned potential PET-MAD searched for the face's reconstruction and the film's placing, and DFT relaxed the lowest that it found, with the ceramic's lower half held and the film's outer layers rigid. There is no dipole correction. Each material's crystal and surface energy, and an insulator's band edges, were calculated once beforehand, and aren't among this design's timed runs.", "check_against_measurements": {"summary": "This method failed its check. The work of adhesion was compared with published wetting, mostly read at second hand. Nearly all is of liquid drops, whose works were divided by 0.78, the median ratio of the liquids' measured tensions to the calculated surface energies. On 27 pairs, changes were 0.65 J/m² off, where 0.45 was allowed and predicting none gives 0.61, and the values were 0.7 J/m² too high on average, perhaps because the measured faces were oxidised. Changes of metal on one crystal were 0.44 off, against 0.70, and changes of crystal 0.92, against 0.36. The angle was not scored, and the height and the barrier are unchecked. Only six of the listed crystals were compared, and no film of Sb, Bi or a compound.", "properties": {}}, "warnings": ["The film is perfectly ordered, and none of its elements is let gather at a face. Its contact angle is only formal."], "caution": "Some of these results are doubtful; see the notes after them.", "work_of_adhesion_J_per_m2": 2.09, "work_to_part_J_per_m2": 2.09, "work_to_part_before_sides_relax_J_per_m2": 4.39, "work_to_part_by_PET_MAD_J_per_m2": 1.48, "given_back_as_sides_relax_J_per_m2": {"film": 1.63, "ceramic": 0.66}, "contact_angle_degrees": 80, "metal_surface_energy_J_per_m2": 1.78, "ceramic_surface_energy_mean_of_both_faces_J_per_m2": 3.38, "first_layer_above_highest_ceramic_atom_angstrom": 1.81, "first_layer_to_nearest_ceramic_atom": {"N–Si": {"least_angstrom": 1.82, "mean_angstrom": 2.85, "film_atoms": 10, "film_atoms_near_the_least": 2, "near_means_within_angstrom": 0.35}, "N–C": {"least_angstrom": 2.68, "mean_angstrom": 3.02, "film_atoms": 10, "film_atoms_near_the_least": 6, "near_means_within_angstrom": 0.35}, "Ti–Si": {"least_angstrom": 2.45, "mean_angstrom": 2.87, "film_atoms": 10, "film_atoms_near_the_least": 5, "near_means_within_angstrom": 0.35}, "Ti–C": {"least_angstrom": 2.06, "mean_angstrom": 2.68, "film_atoms": 10, "film_atoms_near_the_least": 5, "near_means_within_angstrom": 0.35}}, "in_the_top_angstrom_of_a_cell_of_the_bare_face": "3 C and 3 Si", "area_angstrom2": 92.9, "film_principal_strains": [0.0655, -0.0237], "angle_as_laid_between_film_shortest_in_plane_bond_and_face_shortest_repeat_degrees": 28.6, "k_mesh": [3, 3, 1], "electron_barrier_with_HSE06_edges_eV": 1.63, "ceramic_HSE06_gap_on_its_mesh_eV": 3.14, "barrier_range_over_the_middle_atoms_eV": 0.81, "barrier_definition": "The bulk's HSE06 conduction edge, lined up on the electrostatic potential at the slab's middle atoms, less the slab's r²SCAN+rVV10 Fermi level. The range is the span of those atoms' line-ups. That span is between single sites of a thin, relaxed slab, and isn't the mean's error. In 173 test designs the innermost atoms alone moved the mean by at most about 0.25 eV.", "bulk_HSE06_and_r2SCAN_edges_seconds_on_16_CPUs": 20, "crystals": ["SiC is indexed in P63mc, with a = 3.075 Å, c = 10.067 Å, as DFT relaxed it. It started from the Materials Project's entry mp-11714, which PET-MAD relaxed first."], "structure_relaxed_by_PET_MAD": {"cell_angstrom": [[9.224, 0.0, 0.0], [0.0, 10.067, 0.0], [0.0, 0.0, 28.909]], "elements": ["Si", "Si", "Si", "C", "C", "C", "Si", "Si", "Si", "Si", "Si", "Si", "C", "C", "C", "C", "C", "C", "Si", "Si", "Si", "C", "C", "C", "Si", "Si", "Si", "C", "C", "C", "Si", "Si", "Si", "Si", "Si", "Si", "C", "C", "C", "C", "C", "C", "Si", "Si", "Si", "C", "C", "C", "Si", "Si", "Si", "C", "C", "C", "Si", "Si", "Si", "Si", "Si", "Si", "C", "C", "C", "C", "C", "C", "Si", "Si", "Si", "C", "C", "C", "Si", "Si", "Si", "C", "C", "C", "Si", "Si", "Si", "Si", "Si", "Si", "C", "C", "C", "C", "C", "C", "Si", "Si", "Si", "C", "C", "C", "Ti", "Ti", "Ti", "Ti", "Ti", "Ti", "Ti", "Ti", "Ti", "Ti", "N", "N", "N", "N", "N", "N", "N", "N", "N", "N", "Ti", "Ti", "Ti", "Ti", "Ti", "Ti", "Ti", "Ti", "Ti", "Ti", "N", "N", "N", "N", "N", "N", "N", "N", "N", "N", "Ti", "Ti", "Ti", "Ti", "Ti", "Ti", "Ti", "Ti", "Ti", "Ti", "N", "N", "N", "N", "N", "N", "N", "N", "N", "N", "Ti", "Ti", "Ti", "Ti", "Ti", "Ti", "Ti", "Ti", "Ti", "Ti", "N", "N", "N", "N", "N", "N", "N", "N", "N", "N"], "positions_angstrom": [[1.537, 7.661, 5.551], [4.612, 7.661, 5.551], [7.687, 7.661, 5.551], [1.537, 9.376, 5.5], [4.612, 9.376, 5.5], [7.687, 9.376, 5.5], [9.224, 0.084, 6.136], [3.075, 0.084, 6.136], [6.149, 0.084, 6.136], [0.0, 4.964, 6.415], [3.075, 4.964, 6.415], [6.15, 4.964, 6.415], [0.0, 1.916, 6.32], [3.075, 1.916, 6.32], [6.15, 1.916, 6.32], [0.0, 6.797, 6.117], [3.075, 6.797, 6.117], [6.15, 6.797, 6.117], [1.538, 2.467, 7.105], [4.612, 2.467, 7.105], [7.687, 2.467, 7.105], [1.538, 4.372, 7.177], [4.612, 4.372, 7.177], [7.687, 4.372, 7.177], [0.0, 7.592, 8.034], [3.075, 7.592, 8.034], [6.149, 7.592, 8.034], [0.0, 9.459, 8.021], [3.075, 9.459, 8.021], [6.149, 9.459, 8.021], [1.537, 0.012, 8.9], [4.612, 0.012, 8.9], [7.687, 0.012, 8.9], [1.537, 5.043, 8.969], [4.612, 5.043, 8.969], [7.687, 5.043, 8.969], [1.537, 1.894, 8.959], [4.612, 1.894, 8.959], [7.687, 1.894, 8.959], [1.537, 6.922, 8.884], [4.612, 6.922, 8.884], [7.687, 6.922, 8.884], [0.0, 2.517, 9.816], [3.075, 2.517, 9.816], [6.149, 2.517, 9.816], [0.0, 4.41, 9.816], [3.075, 4.41, 9.816], [6.149, 4.41, 9.816], [1.563, 7.58, 10.71], [4.623, 7.576, 10.736], [7.7, 7.577, 10.711], [1.543, 9.459, 10.7], [4.618, 9.454, 10.707], [7.689, 9.456, 10.698], [9.224, 0.006, 11.592], [3.077, 0.002, 11.602], [6.154, 0.004, 11.598], [0.011, 5.051, 11.584], [3.087, 5.063, 11.594], [6.148, 5.049, 11.595], [-0.036, 1.894, 11.613], [3.07, 1.896, 11.597], [6.117, 1.895, 11.625], [0.03, 6.933, 11.564], [3.086, 6.946, 11.635], [6.174, 6.933, 11.609], [1.524, 2.538, 12.422], [4.576, 2.54, 12.504], [7.635, 2.513, 12.502], [1.549, 4.422, 12.417], [4.616, 4.447, 12.473], [7.692, 4.398, 12.424], [3.09, 7.574, 13.507], [6.225, 7.554, 13.451], [0.071, 7.56, 13.376], [3.074, 9.457, 13.394], [6.192, 9.448, 13.382], [9.238, 9.452, 13.367], [1.531, 10.068, 14.3], [4.635, 10.019, 14.267], [7.71, 10.0, 14.337], [1.613, 5.039, 14.199], [4.623, 5.147, 14.263], [7.685, 5.057, 14.168], [1.474, 1.886, 14.171], [4.527, 1.86, 14.321], [7.553, 1.885, 14.405], [1.541, 6.892, 14.349], [4.672, 7.034, 14.359], [7.818, 6.902, 14.225], [9.174, 2.625, 14.881], [2.932, 2.509, 15.116], [5.923, 2.747, 15.17], [9.266, 4.439, 14.992], [3.121, 4.334, 14.998], [6.165, 4.53, 15.024], [13.686, 10.83, 17.069], [10.75, 9.906, 17.091], [7.963, 9.0, 17.094], [14.352, 7.943, 16.416], [12.589, 14.438, 17.06], [9.821, 13.554, 17.12], [7.303, 11.896, 17.274], [11.717, 7.099, 17.143], [9.11, 16.515, 16.056], [15.591, 15.258, 17.064], [12.664, 8.943, 17.067], [9.865, 8.087, 17.048], [7.156, 7.01, 17.024], [13.61, 16.165, 17.1], [11.823, 12.206, 16.863], [9.011, 10.93, 17.151], [15.429, 9.936, 17.115], [10.77, 15.322, 17.166], [7.923, 13.924, 17.29], [14.665, 12.705, 16.908], [15.403, 9.92, 19.225], [12.687, 9.016, 19.182], [9.854, 7.98, 19.21], [7.15, 7.03, 19.2], [14.492, 12.997, 19.169], [11.775, 12.123, 19.077], [9.047, 10.999, 19.227], [13.631, 16.164, 19.214], [10.803, 15.151, 19.234], [8.072, 14.174, 19.249], [13.592, 11.018, 19.128], [10.856, 10.036, 19.154], [8.051, 9.008, 19.18], [14.52, 8.015, 19.217], [12.694, 14.099, 19.143], [9.92, 13.104, 19.185], [7.153, 11.998, 19.218], [11.744, 7.057, 19.189], [8.966, 16.105, 19.256], [15.432, 15.097, 19.17], [13.599, 11.05, 21.296], [10.831, 10.043, 21.296], [8.064, 9.037, 21.296], [14.521, 8.03, 21.296], [12.676, 14.07, 21.296], [9.909, 13.063, 21.296], [7.142, 12.057, 21.296], [11.754, 7.024, 21.296], [8.986, 16.083, 21.296], [15.444, 15.077, 21.296], [12.676, 9.037, 21.296], [9.909, 8.03, 21.296], [7.142, 7.024, 21.296], [13.599, 16.083, 21.296], [11.754, 12.057, 21.296], [8.987, 11.05, 21.296], [15.444, 10.044, 21.296], [10.831, 15.077, 21.296], [8.064, 14.07, 21.296], [14.521, 13.063, 21.296], [15.443, 10.043, 23.409], [12.676, 9.037, 23.409], [9.909, 8.03, 23.409], [7.142, 7.024, 23.409], [14.521, 13.063, 23.409], [11.754, 12.057, 23.409], [8.986, 11.05, 23.409], [13.599, 16.083, 23.409], [10.831, 15.077, 23.409], [8.064, 14.07, 23.409], [13.599, 11.05, 23.409], [10.831, 10.043, 23.409], [8.064, 9.037, 23.409], [14.521, 8.03, 23.409], [12.676, 14.07, 23.409], [9.909, 13.063, 23.409], [7.142, 12.057, 23.409], [11.754, 7.024, 23.409], [8.986, 16.083, 23.409], [15.444, 15.077, 23.409]]}, "structure_relaxed_by_DFT": {"cell_angstrom": [[9.224, 0.0, 0.0], [0.0, 10.067, 0.0], [0.0, 0.0, 28.909]], "elements": ["Si", "Si", "Si", "C", "C", "C", "Si", "Si", "Si", "Si", "Si", "Si", "C", "C", "C", "C", "C", "C", "Si", "Si", "Si", "C", "C", "C", "Si", "Si", "Si", "C", "C", "C", "Si", "Si", "Si", "Si", "Si", "Si", "C", "C", "C", "C", "C", "C", "Si", "Si", "Si", "C", "C", "C", "Si", "Si", "Si", "C", "C", "C", "Si", "Si", "Si", "Si", "Si", "Si", "C", "C", "C", "C", "C", "C", "Si", "Si", "Si", "C", "C", "C", "Si", "Si", "Si", "C", "C", "C", "Si", "Si", "Si", "Si", "Si", "Si", "C", "C", "C", "C", "C", "C", "Si", "Si", "Si", "C", "C", "C", "Ti", "Ti", "Ti", "Ti", "Ti", "Ti", "Ti", "Ti", "Ti", "Ti", "N", "N", "N", "N", "N", "N", "N", "N", "N", "N", "Ti", "Ti", "Ti", "Ti", "Ti", "Ti", "Ti", "Ti", "Ti", "Ti", "N", "N", "N", "N", "N", "N", "N", "N", "N", "N", "Ti", "Ti", "Ti", "Ti", "Ti", "Ti", "Ti", "Ti", "Ti", "Ti", "N", "N", "N", "N", "N", "N", "N", "N", "N", "N", "Ti", "Ti", "Ti", "Ti", "Ti", "Ti", "Ti", "Ti", "Ti", "Ti", "N", "N", "N", "N", "N", "N", "N", "N", "N", "N"], "positions_angstrom": [[1.537, 7.661, 5.551], [4.612, 7.661, 5.551], [7.687, 7.661, 5.551], [1.537, 9.376, 5.5], [4.612, 9.376, 5.5], [7.687, 9.376, 5.5], [9.224, 0.084, 6.136], [3.075, 0.084, 6.136], [6.149, 0.084, 6.136], [0.0, 4.964, 6.415], [3.075, 4.964, 6.415], [6.15, 4.964, 6.415], [0.0, 1.916, 6.32], [3.075, 1.916, 6.32], [6.15, 1.916, 6.32], [0.0, 6.797, 6.117], [3.075, 6.797, 6.117], [6.15, 6.797, 6.117], [1.538, 2.467, 7.105], [4.612, 2.467, 7.105], [7.687, 2.467, 7.105], [1.538, 4.372, 7.177], [4.612, 4.372, 7.177], [7.687, 4.372, 7.177], [0.0, 7.592, 8.034], [3.075, 7.592, 8.034], [6.149, 7.592, 8.034], [0.0, 9.459, 8.021], [3.075, 9.459, 8.021], [6.149, 9.459, 8.021], [1.537, 0.012, 8.9], [4.612, 0.012, 8.9], [7.687, 0.012, 8.9], [1.537, 5.043, 8.969], [4.612, 5.043, 8.969], [7.687, 5.043, 8.969], [1.537, 1.894, 8.959], [4.612, 1.894, 8.959], [7.687, 1.894, 8.959], [1.537, 6.922, 8.884], [4.612, 6.922, 8.884], [7.687, 6.922, 8.884], [0.0, 2.517, 9.816], [3.075, 2.517, 9.816], [6.149, 2.517, 9.816], [0.0, 4.41, 9.816], [3.075, 4.41, 9.816], [6.149, 4.41, 9.816], [1.562, 7.579, 10.7], [4.621, 7.576, 10.728], [7.696, 7.577, 10.703], [1.54, 9.458, 10.697], [4.616, 9.453, 10.706], [7.687, 9.454, 10.698], [9.222, 0.006, 11.596], [3.074, 0.003, 11.599], [6.154, -0.0, 11.603], [0.01, 5.05, 11.572], [3.086, 5.062, 11.584], [6.146, 5.046, 11.586], [-0.04, 1.89, 11.61], [3.066, 1.893, 11.593], [6.114, 1.889, 11.628], [0.029, 6.931, 11.544], [3.085, 6.943, 11.621], [6.17, 6.928, 11.597], [1.518, 2.535, 12.413], [4.571, 2.533, 12.498], [7.634, 2.511, 12.498], [1.546, 4.419, 12.403], [4.613, 4.441, 12.464], [7.692, 4.392, 12.41], [3.091, 7.584, 13.483], [6.211, 7.554, 13.43], [0.061, 7.572, 13.335], [3.065, 9.457, 13.383], [6.182, 9.439, 13.383], [9.232, 9.454, 13.367], [1.526, 10.076, 14.307], [4.623, 9.998, 14.266], [7.696, 9.979, 14.376], [1.612, 5.028, 14.176], [4.626, 5.154, 14.248], [7.686, 5.05, 14.146], [1.462, 1.897, 14.15], [4.518, 1.84, 14.325], [7.543, 1.874, 14.423], [1.542, 6.889, 14.329], [4.662, 7.031, 14.349], [7.815, 6.894, 14.191], [9.167, 2.611, 14.892], [2.918, 2.501, 15.086], [5.919, 2.743, 15.14], [9.262, 4.443, 14.984], [3.123, 4.33, 14.972], [6.167, 4.524, 14.991], [13.704, 10.798, 16.963], [10.762, 9.88, 16.995], [7.975, 9.01, 17.008], [14.379, 7.96, 16.469], [12.678, 14.396, 17.008], [9.857, 13.528, 17.086], [7.33, 11.953, 17.202], [11.741, 7.082, 17.077], [9.145, 16.576, 15.866], [15.598, 15.273, 17.018], [12.652, 8.96, 17.032], [9.88, 8.079, 17.0], [7.159, 7.029, 16.974], [13.639, 16.144, 17.069], [11.804, 12.211, 16.839], [9.01, 10.91, 17.103], [15.44, 9.96, 17.04], [10.853, 15.285, 17.146], [7.955, 13.907, 17.248], [14.644, 12.773, 16.898], [15.431, 9.926, 19.15], [12.683, 9.064, 19.129], [9.843, 7.956, 19.146], [7.18, 7.034, 19.122], [14.5, 12.974, 19.083], [11.811, 12.126, 19.022], [9.093, 11.049, 19.124], [13.681, 16.165, 19.16], [10.832, 15.119, 19.155], [8.089, 14.2, 19.174], [13.612, 11.014, 19.043], [10.865, 10.036, 19.079], [8.068, 9.027, 19.108], [14.53, 8.022, 19.118], [12.716, 14.117, 19.088], [9.934, 13.095, 19.128], [7.171, 11.992, 19.143], [11.769, 7.061, 19.106], [8.991, 16.108, 19.184], [15.455, 15.095, 19.095], [13.613, 11.056, 21.22], [10.846, 10.049, 21.22], [8.079, 9.043, 21.22], [14.536, 8.036, 21.22], [12.691, 14.076, 21.22], [9.924, 13.069, 21.22], [7.156, 12.063, 21.22], [11.768, 7.029, 21.22], [9.001, 16.089, 21.22], [15.458, 15.083, 21.22], [12.691, 9.043, 21.22], [9.924, 8.036, 21.22], [7.156, 7.029, 21.22], [13.613, 16.089, 21.22], [11.768, 12.063, 21.22], [9.001, 11.056, 21.22], [15.458, 10.049, 21.22], [10.846, 15.083, 21.22], [8.079, 14.076, 21.22], [14.536, 13.069, 21.22], [15.458, 10.049, 23.333], [12.691, 9.043, 23.333], [9.923, 8.036, 23.333], [7.156, 7.029, 23.333], [14.536, 13.069, 23.333], [11.768, 12.063, 23.333], [9.001, 11.056, 23.333], [13.613, 16.089, 23.333], [10.846, 15.083, 23.333], [8.079, 14.076, 23.333], [13.613, 11.056, 23.333], [10.846, 10.049, 23.333], [8.079, 9.043, 23.333], [14.536, 8.036, 23.333], [12.691, 14.076, 23.333], [9.924, 13.069, 23.333], [7.156, 12.063, 23.333], [11.768, 7.029, 23.333], [9.001, 16.089, 23.333], [15.458, 15.083, 23.333]]}, "notes_on_the_results": {"warnings": ["The first layer has been pulled out of shape. For 1 of its 10 Ti, the nearest atom of the film's other layers is 3.35 Å away, against 2.11 Å as it was laid. Parting the film just behind that layer wasn't calculated."]}, "run_times": ["search of a film's placings with PET-MAD (176 atoms): 255 s on 16 vCPUs (AMD EPYC).", "r²SCAN+rVV10 relaxation of a slab, 5 runs (80 to 176 atoms): 106 to 1,312 s each on 16 vCPUs (Intel Xeon).", "r²SCAN+rVV10 levels of a slab (176 atoms): 77 s on 16 vCPUs (AMD EPYC)."]}